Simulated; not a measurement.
{"formula": "Ag2NiCr2S6", "space_group": "C2/m", "property": "relaxed structure and formation energy", "method": {"name": "r²SCAN", "program": "dft", "known_error": "On compounds other than oxides and halides in our tests, it missed measured formation enthalpies by 0.06 eV per atom and volumes by 1.6% on average. Its competing phases and elements may have used any of our builds. Put on one zero, their energies agreed within 0.13 meV per atom in nine of ten, but about one magnetic run in fifty ended in another state."}, "notes": ["A learned potential took the relaxation's first steps, and DFT finished it. No distortion of lower symmetry was looked for, except any that an order of spins or orbitals brings, so the crystal may be unstable against one.", "The hull is built from a list of measured and predicted phases of these elements, in the same method. Most of those were relaxed by a learned potential and then loosely by DFT, which in a few left the potential's cell as it was.", "In our tests the cohesive energies of 22 transition metals missed by 0.4 eV per atom on average, and a compound carries its elements' errors in proportion.", "A label such as S1 counts that element's sites, in the structure's order.", "Our list of phases has no other structure of this formula, so none was compared.", "Its gap is called direct or indirect in the zone of the magnetic cell, which is twice as large as the crystal's primitive cell and folds its bands.", "r²SCAN can choose the wrong magnetic order, or give one to a crystal that really has none."], "caution": "Some of these results are doubtful; see the notes after them.", "values": {"formation_energy_eV_per_atom": -0.593, "energy_above_hull_meV_per_atom": 65, "cohesive_energy_eV_per_atom": 3.78, "band_gap_eV": 0.58, "gap_is_direct": false, "least_direct_gap_eV": 0.75, "density_g_per_cm3": 4.41, "volume_Å3_per_atom": 19.55, "magnetic_order": "antiferromagnetic", "kind_of_order_is_decided_in_this_method": true, "net_moment_μB_per_formula_unit": 0.0, "dimensions_of_bonding": 3, "is_polar": false, "nearest_neighbours_Å": {"Ni–S": 2.27, "Cr–S": 2.36, "Ag–S": 2.37}, "neighbours": {"Ag": "2 S at 2.37 Å (174° apart) and 1 Ag at 3.05 Å [2 more S at 3.48 Å]", "Ni": "6 S (4 at 2.27 and 2 at 2.30 Å) [NiS₆ octahedron, angles 87 to 93°]", "Cr": "6 S (2 at 2.36, 2 at 2.38 and 2 at 2.41 Å) [CrS₆ octahedron, angles 80 to 98°]", "S1": "1 Ni at 2.30 Å and 2 Cr at 2.36 Å", "S2": "1 Ni at 2.27 Å, 1 Ag at 2.37 Å and 2 Cr at 2.38 and 2.41 Å"}, "shortest_distances_of_other_pairs_Å": {"Cr–Cr": 3.2, "Ni–Cr": 3.4, "Ag–Ni": 3.85}, "lowest_mixture_of_other_formulas": [{"formula": "AgCrS2", "space_group": "R-3m", "share_of_atoms": 0.727, "formation_energy_eV_per_atom": -0.744, "structure_is_by_analogy": true}, {"formula": "NiS2", "space_group": "Pa-3", "share_of_atoms": 0.273, "formation_energy_eV_per_atom": -0.429, "structure_is_from": "the Materials Project"}], "energy_above_that_mixture_meV_per_atom": 65}, "structure": {"cell": {"a": 5.995, "b": 10.191, "c": 7.076, "beta": 95.77}, "sites": [["Ag", "4g", 0, 0.1499, 0], ["Ni", "2c", 0, 0, 0.5], ["Cr", "4h", 0, 0.3432, 0.5], ["S", "4i", 0.3356, 0, 0.6894], ["S", "8j", 0.1386, 0.1619, 0.3258]], "relaxed_in": "r²SCAN", "before_relaxation": {"source": "a calculated one from the Alexandria database", "space_group": "C2/m", "cell": {"a": 6.014, "b": 10.364, "c": 7.323, "beta": 100.84}, "sites": [["Ag", "4g", 0, 0.1486, 0], ["Ni", "2c", 0, 0, 0.5], ["Cr", "4h", 0, 0.3395, 0.5], ["S", "4i", 0.3609, 0, 0.6776], ["S", "8j", 0.1207, 0.1614, 0.3293]]}}, "notes_on_the_results": {"notes": ["Through its 6 S, Ni shares edges with 6 Cr. Through its 6 S, Cr shares edges with 3 Ni and 3 Cr. That count leaves out Ag.", "The formation energy is relative to fcc Ag, ferromagnetic fcc Ni, antiferromagnetic bcc Cr and orthorhombic S₈.", "The AgCrS₂ in the mixture lies 14 meV per atom below a measured form, which is in space group R3m (COD 1534298).", "Without a U, the gap in r²SCAN of a compound with moments on an open d shell can be several times too narrow."]}, "run_times": {"relaxation_and_ground_state": ["The learned potential PET-OMat, first guess at the structure, which DFT may not use (11 atoms): 11 s on 4 vCPUs (AMD EPYC).", "r²SCAN single point (11 atoms, 48 k-points, spin-polarised): 12 s on 4 vCPUs (AMD EPYC).", "r²SCAN relaxation (11 atoms, 192 k-points, spin-polarised, 8 steps): 37 s on 16 vCPUs (AMD EPYC).", "r²SCAN relaxation, 2 runs (spin-polarised): 11 s (11 atoms, 84 k-points, 2 steps) and 34 s (22 atoms, 45 k-points, 8 steps) on 16 vCPUs (AMD EPYC).", "r²SCAN single point, 13 runs (spin-polarised): from 10 s (22 atoms, 45 k-points, light settings) to 23 s (22 atoms, 96 k-points) on 16 vCPUs (AMD EPYC), summing to 3.0 min.", "r²SCAN single point, 7 runs (11 atoms, light settings): from 9 s (84 k-points) to 20 s (84 k-points, spin-polarised) on 4 vCPUs (AMD EPYC), summing to 1.8 min.", "r²SCAN single point with band energies, 3 runs (22 atoms, 96 k-points, spin-polarised): from 25 s (bands at 30 k-points) to 66 s (bands at 105 k-points) on 16 vCPUs (AMD EPYC), summing to 2.0 min.", "Together these used 1.9 vCPU-hours."]}}